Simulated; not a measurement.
{"formula": "PbNi6Mn2Te3O18", "space_group": "P6_3/m", "property": "magnetic ground state among collinear orders", "method": {"name": "r²SCAN+U (U = 2.4 eV on Ni and 1.7 eV on Mn)", "program": "dft", "known_error": "On oxides and halides with a U in our tests, it told rightly whether a magnet has a net moment or is an antiferromagnet in 158 of 184, missed measured ordered moments by 0.3 μB on average, and gave an order to 10 of 11 that really have none. Its competing phases and elements may have used any of our builds. Put on one zero, their energies agreed within 0.13 meV per atom in nine of ten, but about one magnetic run in fifty ended in another state."}, "notes": ["The moments are spins alone, and a site's is that within a sphere whose radius is about 0.4 of its atom's shortest bond.", "The values with spin–orbit coupling rest on a further run, with no atom moved and the spins started along c. All the others leave it out.", "In our tests on oxides, the gap in r²SCAN with a U missed measured ones by 0.5 eV on average, and was about as often too wide as too narrow."], "caution": "Some of these results are doubtful; see the notes after them.", "structure": {"cell": {"a": 9.308, "c": 8.83}, "sites": [["Pb", "2b", 0, 0, 0], ["Ni", "12i", 0.0126, 0.3604, 0.0894], ["Mn", "4f", "1/3", "2/3", 0.0603], ["Te", "6h", 0.3624, 0.3371, 0.25], ["O", "6h", 0.1336, 0.5526, 0.25], ["O", "6h", 0.2927, 0.1066, 0.25], ["O", "12i", 0.1003, 0.7945, 0.0911], ["O", "12i", 0.1294, 0.5231, 0.5876]], "relaxed_in": "r²SCAN+U (U = 2.4 eV on Ni and 1.7 eV on Mn)", "starting_structure": "a calculated one from the Materials Project"}, "values": {"magnetic_order": "antiferromagnetic", "kind_of_order_is_decided_in_this_method": true, "net_moment_μB_per_formula_unit": 0.0, "site_moments_μB": {"Ni": [1.68, -1.68], "Mn": [4.21, -4.21]}, "with_spin_orbit": {"sizes_of_spin_moments_μB": {"Ni": 1.68, "Mn": 4.21}}, "without_it_on_the_same_k_points": {"sizes_of_spin_moments_μB": {"Ni": 1.68, "Mn": 4.21}}, "list_of_orders": [{"order": "the ground state's order (spins opposed in all of the Ni–Ni pairs at 2.85 Å, none of the Mn–Ni pairs at 2.94 Å, all of the Ni–Ni pairs at 3.14 Å and all of the Mn–Ni pairs at 4.27 Å)", "energy_meV_per_magnetic_atom": -16.7}, {"order": "spins opposed in all of the Ni–Ni pairs at 2.85 Å, none of the Mn–Ni pairs at 2.94 Å, none of the Ni–Ni pairs at 3.14 Å and all of the Mn–Ni pairs at 4.27 Å", "energy_meV_per_magnetic_atom": -12.1}, {"order": "spins opposed in 2/3 of the Ni–Ni pairs at 2.85 Å, 1/6 of the Mn–Ni pairs at 2.94 Å, none of the Ni–Ni pairs at 3.14 Å and 5/6 of the Mn–Ni pairs at 4.27 Å", "energy_meV_per_magnetic_atom": -10.8}, {"order": "Mn opposed to Ni (spins opposed in none of the Ni–Ni pairs at 2.85 Å, all of the Mn–Ni pairs at 2.94 Å, none of the Ni–Ni pairs at 3.14 Å and all of the Mn–Ni pairs at 4.27 Å)", "energy_meV_per_magnetic_atom": -5.0}, {"order": "parallel spins", "energy_meV_per_magnetic_atom": 0}]}, "ground_state": {"method": "r²SCAN+U", "program": "dft", "energy_above_hull_meV_per_atom": 0}, "notes_on_the_results": {"notes": ["By their coarse meshes of k-points, the list's energies can be several meV off.", "Spins are opposed in all of the Ni–Ni pairs at 2.84 Å and in none of the Mn–Ni pairs at 2.93 Å. The spins form alternating (001) layers, 1.3 to 3.1 Å apart. The pairs that O bridges at over 140° are Mn–O–Ni at 4.25 Å (147°), all opposed.", "This is the lowest state found from 71 collinear starts. The list's distances and energies, per Ni or Mn atom, are from rougher runs with fewer k-points, on the structure relaxed from parallel spins. With the two compared states relaxed and with the full k-points, this state lies 17.3 meV per Ni or Mn atom below parallel spins. The list leaves out further states, from −9.9 up."]}}